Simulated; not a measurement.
{"material": "amorphous Al₀.₇Ta₀.₃O₁.₈ on GaN", "family": "amorphous insulators on GaN and silicon carbide", "design": {"channel": "GaN", "host": "Al", "guest": "Ta", "share": 0.3, "nitrogen": 0}, "what": "one periodic stack of amorphous Al₀.₇Ta₀.₃O₁.₈ and GaN(0001), with two interfaces", "formula": "Al28Ga120Ta12H18N120O81", "method": "Quenched from the melt with the learned potential PET-MAD, and partly relaxed in r²SCAN with the channel's inner planes held. The barriers use this stack's line-up, HSE06 edges for the channel, and dielectric-dependent PBE0 edges for the vibrating glass. The channel is two mirrored halves, whose backs are capped with hydrogen and face each other across a gap.", "check_against_measurements": {"summary": "Barriers for holes were compared with 18 photoemission values from three groups, mostly of simple oxides on GaN. A change of insulator within one group's values was 0.63 eV off, against 1.03 eV for predicting no change, but among the metal oxides alone it was hardly better than predicting no change. Barriers for electrons failed the same check (1.6 eV off, no better than no change), and oxynitrides, the interface's own dipole and the other properties are unchecked.", "properties": {"barrier for holes": {"bar": "missed, with an error in a change of 0.63 eV, where 0.5 was allowed and predicting no change gives 1.03", "least_change_taken_as_resolved": "0.65 eV"}}, "failed": {"barrier for electrons": "an error in a change of 1.63 eV, against a bar of 0.50 and 1.60 for predicting no change"}}, "known_limit": "Against 12 measured cases on GaN and SiC, ten of this method's conduction edges were within about 0.8 eV, as often high as low. MgO's was about 3 eV too low, and that of an oxide of Al and Ti 1.5 eV too high. So a change in the barrier for electrons between insulators was no better than predicting none.", "caveats": ["By our own rule, a cell is partly crystallised if its cations' strongest Bragg peak is over half a perfect crystal's. Glassy ones have 0.15 to 0.4 of it, and some lie between.", "The hybrid's gaps of these glasses can miss those of real films by about 2 eV either way. Silica's is 9.9 eV against a measured 8.9 (Afanas'ev and Stesmans, 2000), and MgO's barriers on GaN are 2.3 eV for holes and 0.1 for electrons, against a measured 1.2 and 2.8 (Supardan and colleagues, 2019)."], "against_photoemission": "This very pair wasn't compared. In the check's Al₂O₃ on GaN, the insulator's conduction edge over the channel's valence edge is 0.13 eV above the median of 3 series of measurements (whose values span 0.8 eV), and the barrier for holes is within 0.1 eV of the median of 2 series of measurements (whose values span 0.8 eV). This design may miss by another amount.", "quench_ps": 13.8, "partly_crystallised": false, "strongest_bragg_peak_of_the_cations": 0.342, "barriers_ev": {"electrons": 1.972, "holes": 1.518}, "r2scan_gap_at_one_k_point_ev": 2.284, "largest_force_left_ev_angstrom": 0.056, "structure_from_learned_potential": {"lattice_angstrom": [[9.567, 5.524, 0.0], [-9.567, 5.524, 0.0], [0.0, 0.0, 45.984]], "sites_fractional": [["Ga", 0.9973, 0.4998, 0.6111], ["Ga", 0.1661, 0.8303, 0.6096], ["Ga", 0.0, 0.9944, 0.6098], ["Ga", 0.1588, 0.3226, 0.6114], ["Ga", 0.3319, 0.6653, 0.6107], ["Ga", 0.3245, 0.1595, 0.6102], ["Ga", 0.4976, 0.4964, 0.6153], ["Ga", 0.6622, 0.8276, 0.6112], ["Ga", 0.5016, 0.0025, 0.6084], ["Ga", 0.671, 0.3345, 0.6063], ["Ga", 0.8355, 0.6671, 0.6083], ["Ga", 0.8282, 0.1612, 0.6097], ["N", 0.167, 0.6639, 0.5962], ["N", 0.331, 0.9968, 0.5956], ["N", 0.1628, 0.1623, 0.595], ["N", 0.3299, 0.4942, 0.5989], ["N", 0.4982, 0.8314, 0.5965], ["N", 0.4963, 0.331, 0.5985], ["N", 0.6616, 0.6607, 0.5976], ["N", 0.8312, 0.9938, 0.5971], ["N", 0.6672, 0.1656, 0.5938], ["N", 0.8369, 0.503, 0.5939], ["N", 0.0027, 0.8328, 0.5948], ["N", 0.9963, 0.3311, 0.5976], ["Ga", 0.1667, 0.6663, 0.5539], ["Ga", 0.3327, 0.9996, 0.5535], ["Ga", 0.166, 0.166, 0.5534], ["Ga", 0.3331, 0.4988, 0.5551], ["Ga", 0.4997, 0.833, 0.5539], ["Ga", 0.4988, 0.3336, 0.5546], ["Ga", 0.6654, 0.6653, 0.5545], ["Ga", 0.8331, 0.9989, 0.5542], ["Ga", 0.667, 0.1663, 0.5525], ["Ga", 0.835, 0.5011, 0.5527], ["Ga", 0.0008, 0.8336, 0.5531], ["Ga", 0.9996, 0.3334, 0.5545], ["N", 0.0, 0.5, 0.5398], ["N", 0.1667, 0.8333, 0.5398], ["N", 0.0, 0.0, 0.5398], ["N", 0.1667, 0.3333, 0.5398], ["N", 0.3333, 0.6667, 0.5398], ["N", 0.3333, 0.1667, 0.5398], ["N", 0.5, 0.5, 0.5398], ["N", 0.6667, 0.8333, 0.5398], ["N", 0.5, 0.0, 0.5398], ["N", 0.6667, 0.3333, 0.5398], ["N", 0.8333, 0.6667, 0.5398], ["N", 0.8333, 0.1667, 0.5398], ["Ga", 0.0, 0.5, 0.4972], ["Ga", 0.1667, 0.8333, 0.4972], ["Ga", 0.0, 0.0, 0.4972], ["Ga", 0.1667, 0.3333, 0.4972], ["Ga", 0.3333, 0.6667, 0.4972], ["Ga", 0.3333, 0.1667, 0.4972], ["Ga", 0.5, 0.5, 0.4972], ["Ga", 0.6667, 0.8333, 0.4972], ["Ga", 0.5, 0.0, 0.4972], ["Ga", 0.6667, 0.3333, 0.4972], ["Ga", 0.8333, 0.6667, 0.4972], ["Ga", 0.8333, 0.1667, 0.4972], ["N", 0.1667, 0.6667, 0.4833], ["N", 0.3333, 1.0, 0.4833], ["N", 0.1667, 0.1667, 0.4833], ["N", 0.3333, 0.5, 0.4833], ["N", 0.5, 0.8333, 0.4833], ["N", 0.5, 0.3333, 0.4833], ["N", 0.6667, 0.6667, 0.4833], ["N", 0.8333, 1.0, 0.4833], ["N", 0.6667, 0.1667, 0.4833], ["N", 0.8333, 0.5, 0.4833], ["N", 0.0, 0.8333, 0.4833], ["N", 1.0, 0.3333, 0.4833], ["Ga", 0.1667, 0.6667, 0.4407], ["Ga", 0.3333, 1.0, 0.4407], ["Ga", 0.1667, 0.1667, 0.4407], ["Ga", 0.3333, 0.5, 0.4407], ["Ga", 0.5, 0.8333, 0.4407], ["Ga", 0.5, 0.3333, 0.4407], ["Ga", 0.6667, 0.6667, 0.4407], ["Ga", 0.8333, 1.0, 0.4407], ["Ga", 0.6667, 0.1667, 0.4407], ["Ga", 0.8333, 0.5, 0.4407], ["Ga", 0.0, 0.8333, 0.4407], ["Ga", 1.0, 0.3333, 0.4407], ["N", 0.0, 0.5, 0.4268], ["N", 0.1667, 0.8333, 0.4268], ["N", 0.0, 0.0, 0.4268], ["N", 0.1667, 0.3333, 0.4268], ["N", 0.3333, 0.6667, 0.4268], ["N", 0.3333, 0.1667, 0.4268], ["N", 0.5, 0.5, 0.4268], ["N", 0.6667, 0.8333, 0.4268], ["N", 0.5, 0.0, 0.4268], ["N", 0.6667, 0.3333, 0.4268], ["N", 0.8333, 0.6667, 0.4268], ["N", 0.8333, 0.1667, 0.4268], ["Ga", 0.0, 0.5, 0.3842], ["Ga", 0.1667, 0.8333, 0.3842], ["Ga", 0.0, 0.0, 0.3842], ["Ga", 0.1667, 0.3333, 0.3842], ["Ga", 0.3333, 0.6667, 0.3842], ["Ga", 0.3333, 0.1667, 0.3842], ["Ga", 0.5, 0.5, 0.3842], ["Ga", 0.6667, 0.8333, 0.3842], ["Ga", 0.5, 0.0, 0.3842], ["Ga", 0.6667, 0.3333, 0.3842], ["Ga", 0.8333, 0.6667, 0.3842], ["Ga", 0.8333, 0.1667, 0.3842], ["N", 0.1667, 0.6667, 0.3703], ["N", 0.3333, 1.0, 0.3703], ["N", 0.1667, 0.1667, 0.3703], ["N", 0.3333, 0.5, 0.3703], ["N", 0.5, 0.8333, 0.3703], ["N", 0.5, 0.3333, 0.3703], ["N", 0.6667, 0.6667, 0.3703], ["N", 0.8333, 1.0, 0.3703], ["N", 0.6667, 0.1667, 0.3703], ["N", 0.8333, 0.5, 0.3703], ["N", 0.0, 0.8333, 0.3703], ["N", 1.0, 0.3333, 0.3703], ["H", 0.3333, 1.0, 0.3481], ["H", 0.1667, 0.1667, 0.3481], ["H", 0.3333, 0.5, 0.3481], ["H", 0.5, 0.8333, 0.3481], ["H", 0.6667, 0.6667, 0.3481], ["H", 0.6667, 0.1667, 0.3481], ["H", 0.8333, 0.5, 0.3481], ["H", 0.0, 0.8333, 0.3481], ["H", 1.0, 0.3333, 0.3481], ["Ga", 0.9998, 0.5003, 0.0015], ["Ga", 0.162, 0.8333, 0.0005], ["Ga", 0.9973, 0.0059, 0.999], ["Ga", 0.169, 0.3429, 0.0015], ["Ga", 0.3347, 0.671, 0.0012], ["Ga", 0.3298, 0.1695, 0.0015], ["Ga", 0.5023, 0.5041, 0.9995], ["Ga", 0.6686, 0.8394, 0.9985], ["Ga", 0.4946, 0.0004, 0.0009], ["Ga", 0.6601, 0.3288, 0.0006], ["Ga", 0.8333, 0.6651, 0.9989], ["Ga", 0.837, 0.171, 0.0006], ["N", 0.1658, 0.6689, 0.0151], ["N", 0.3272, 0.001, 0.0147], ["N", 0.1653, 0.1721, 0.0141], ["N", 0.3378, 0.5062, 0.0144], ["N", 0.5017, 0.8373, 0.0136], ["N", 0.4971, 0.334, 0.0148], ["N", 0.6713, 0.6741, 0.0131], ["N", 0.8323, 0.0026, 0.0144], ["N", 0.6652, 0.1655, 0.0135], ["N", 0.8294, 0.4966, 0.0138], ["N", 0.9959, 0.836, 0.0127], ["N", 0.0011, 0.3365, 0.0151], ["Ga", 0.1668, 0.6671, 0.0569], ["Ga", 0.3322, 0.9999, 0.0568], ["Ga", 0.1663, 0.1671, 0.0565], ["Ga", 0.3346, 0.5009, 0.0566], ["Ga", 0.5009, 0.8338, 0.0563], ["Ga", 0.4997, 0.3337, 0.0567], ["Ga", 0.6678, 0.6683, 0.0557], ["Ga", 0.8331, 0.9998, 0.0563], ["Ga", 0.6667, 0.1666, 0.0563], ["Ga", 0.8327, 0.4997, 0.0564], ["Ga", 0.9992, 0.8337, 0.0558], ["Ga", 0.0002, 0.3336, 0.057], ["N", 0.0, 0.5, 0.0704], ["N", 0.1667, 0.8333, 0.0704], ["N", 0.0, 0.0, 0.0704], ["N", 0.1667, 0.3333, 0.0704], ["N", 0.3333, 0.6667, 0.0704], ["N", 0.3333, 0.1667, 0.0704], ["N", 0.5, 0.5, 0.0704], ["N", 0.6667, 0.8333, 0.0704], ["N", 0.5, 0.0, 0.0704], ["N", 0.6667, 0.3333, 0.0704], ["N", 0.8333, 0.6667, 0.0704], ["N", 0.8333, 0.1667, 0.0704], ["Ga", 0.0, 0.5, 0.113], ["Ga", 0.1667, 0.8333, 0.113], ["Ga", 0.0, 0.0, 0.113], ["Ga", 0.1667, 0.3333, 0.113], ["Ga", 0.3333, 0.6667, 0.113], ["Ga", 0.3333, 0.1667, 0.113], ["Ga", 0.5, 0.5, 0.113], ["Ga", 0.6667, 0.8333, 0.113], ["Ga", 0.5, 0.0, 0.113], ["Ga", 0.6667, 0.3333, 0.113], ["Ga", 0.8333, 0.6667, 0.113], ["Ga", 0.8333, 0.1667, 0.113], ["N", 0.1667, 0.6667, 0.1269], ["N", 0.3333, 1.0, 0.1269], ["N", 0.1667, 0.1667, 0.1269], ["N", 0.3333, 0.5, 0.1269], ["N", 0.5, 0.8333, 0.1269], ["N", 0.5, 0.3333, 0.1269], ["N", 0.6667, 0.6667, 0.1269], ["N", 0.8333, 1.0, 0.1269], ["N", 0.6667, 0.1667, 0.1269], ["N", 0.8333, 0.5, 0.1269], ["N", 0.0, 0.8333, 0.1269], ["N", 1.0, 0.3333, 0.1269], ["Ga", 0.1667, 0.6667, 0.1694], ["Ga", 0.3333, 1.0, 0.1694], ["Ga", 0.1667, 0.1667, 0.1694], ["Ga", 0.3333, 0.5, 0.1694], ["Ga", 0.5, 0.8333, 0.1694], ["Ga", 0.5, 0.3333, 0.1694], ["Ga", 0.6667, 0.6667, 0.1694], ["Ga", 0.8333, 1.0, 0.1694], ["Ga", 0.6667, 0.1667, 0.1694], ["Ga", 0.8333, 0.5, 0.1694], ["Ga", 0.0, 0.8333, 0.1694], ["Ga", 1.0, 0.3333, 0.1694], ["N", 0.0, 0.5, 0.1834], ["N", 0.1667, 0.8333, 0.1834], ["N", 0.0, 0.0, 0.1834], ["N", 0.1667, 0.3333, 0.1834], ["N", 0.3333, 0.6667, 0.1834], ["N", 0.3333, 0.1667, 0.1834], ["N", 0.5, 0.5, 0.1834], ["N", 0.6667, 0.8333, 0.1834], ["N", 0.5, 0.0, 0.1834], ["N", 0.6667, 0.3333, 0.1834], ["N", 0.8333, 0.6667, 0.1834], ["N", 0.8333, 0.1667, 0.1834], ["Ga", 0.0, 0.5, 0.2259], ["Ga", 0.1667, 0.8333, 0.2259], ["Ga", 0.0, 0.0, 0.2259], ["Ga", 0.1667, 0.3333, 0.2259], ["Ga", 0.3333, 0.6667, 0.2259], ["Ga", 0.3333, 0.1667, 0.2259], ["Ga", 0.5, 0.5, 0.2259], ["Ga", 0.6667, 0.8333, 0.2259], ["Ga", 0.5, 0.0, 0.2259], ["Ga", 0.6667, 0.3333, 0.2259], ["Ga", 0.8333, 0.6667, 0.2259], ["Ga", 0.8333, 0.1667, 0.2259], ["N", 0.1667, 0.6667, 0.2398], ["N", 0.3333, 1.0, 0.2398], ["N", 0.1667, 0.1667, 0.2398], ["N", 0.3333, 0.5, 0.2398], ["N", 0.5, 0.8333, 0.2398], ["N", 0.5, 0.3333, 0.2398], ["N", 0.6667, 0.6667, 0.2398], ["N", 0.8333, 1.0, 0.2398], ["N", 0.6667, 0.1667, 0.2398], ["N", 0.8333, 0.5, 0.2398], ["N", 0.0, 0.8333, 0.2398], ["N", 1.0, 0.3333, 0.2398], ["H", 0.3333, 1.0, 0.262], ["H", 0.1667, 0.1667, 0.262], ["H", 0.3333, 0.5, 0.262], ["H", 0.5, 0.8333, 0.262], ["H", 0.6667, 0.6667, 0.262], ["H", 0.6667, 0.1667, 0.262], ["H", 0.8333, 0.5, 0.262], ["H", 0.0, 0.8333, 0.262], ["H", 1.0, 0.3333, 0.262], ["Al", 0.029, 0.6463, 0.7249], ["Ta", 0.5446, 0.3033, 0.8202], ["O", 0.1796, 0.6679, 0.9219], ["O", 0.15, 0.2051, 0.8596], ["O", 0.8301, 0.3633, 0.6917], ["O", 0.7846, 0.6557, 0.8638], ["O", 0.8841, 0.9924, 0.9039], ["O", 0.3346, 0.542, 0.7022], ["O", 0.1879, 0.3643, 0.9606], ["O", 0.8732, 0.6757, 0.6467], ["O", 0.1348, 0.9523, 0.894], ["Al", 0.8395, 0.3645, 0.8364], ["O", 0.9551, 0.4322, 0.8021], ["Ta", 0.2204, 0.3699, 0.8835], ["O", 0.9738, 0.1118, 0.7608], ["O", 0.5424, 0.5185, 0.9617], ["Ta", 0.2749, 0.9315, 0.8765], ["O", 0.3522, 0.9426, 0.6953], ["O", 0.8853, 0.0117, 0.692], ["O", 0.36, 0.9359, 0.9125], ["O", 0.514, 0.0326, 0.8657], ["O", 0.2776, 0.0413, 0.8436], ["Al", 0.1742, 0.6671, 0.6671], ["O", 0.0702, 0.2318, 0.7086], ["O", 0.8617, 0.186, 0.9611], ["Al", 0.0157, 0.8196, 0.6682], ["O", 0.1539, 0.3667, 0.8104], ["Al", 0.6673, 0.4887, 0.9475], ["Ta", 0.8482, 0.0967, 0.7298], ["O", 0.9865, 0.961, 0.8491], ["Ta", 0.1405, 0.5181, 0.8222], ["Ta", 0.1096, 0.1265, 0.6776], ["Al", 0.5002, 0.3605, 0.8929], ["O", 0.3351, 0.1063, 0.7486], ["O", 0.7362, 0.3605, 0.6436], ["Al", 0.5075, 0.3779, 0.6873], ["O", 0.2807, 0.1183, 0.6493], ["O", 0.2493, 0.5118, 0.8558], ["Al", 0.0947, 0.5872, 0.8879], ["Ta", 0.8003, 0.0376, 0.935], ["O", 0.1272, 0.9684, 0.6973], ["O", 0.447, 0.9969, 0.962], ["O", 0.7881, 0.1834, 0.8337], ["O", 0.171, 0.1493, 0.7983], ["O", 0.843, 0.6185, 0.9587], ["O", 0.5358, 0.772, 0.7028], ["Al", 0.0476, 0.0483, 0.8877], ["O", 0.4954, 0.208, 0.908], ["O", 0.5118, 0.0492, 0.6467], ["O", 0.6922, 0.071, 0.6988], ["O", 0.1448, 0.2006, 0.9115], ["Ta", 0.6153, 0.0178, 0.8327], ["O", 0.543, 0.1389, 0.814], ["Al", 0.6176, 0.7523, 0.7368], ["O", 0.0855, 0.4029, 0.7571], ["Ta", 0.1313, 0.2673, 0.7747], ["Ta", 0.2568, 0.9391, 0.7291], ["O", 0.0172, 0.5314, 0.6512], ["O", 0.8791, 0.5116, 0.7432], ["O", 0.5431, 0.3854, 0.728], ["Ta", 0.7953, 0.8124, 0.8443], ["O", 0.7812, 0.1214, 0.6486], ["O", 0.6778, 0.8963, 0.8495], ["O", 0.4497, 0.6844, 0.755], ["Al", 0.1747, 0.5161, 0.9441], ["O", 0.1463, 0.8048, 0.9604], ["O", 0.1152, 0.2478, 0.6487], ["O", 0.5205, 0.2209, 0.6824], ["O", 0.4869, 0.5061, 0.6568], ["O", 0.739, 0.3421, 0.8734], ["O", 0.7112, 0.6694, 0.7365], ["O", 0.529, 0.9003, 0.8013], ["O", 0.6574, 0.4842, 0.9095], ["O", 0.7192, 0.9308, 0.745], ["O", 0.6884, 0.8854, 0.9587], ["O", 0.3106, 0.28, 0.6928], ["Al", 0.3811, 0.0572, 0.6669], ["O", 0.1936, 0.7451, 0.866], ["Al", 0.1692, 0.197, 0.9485], ["O", 0.6317, 0.8127, 0.6515], ["O", 0.0102, 0.053, 0.9604], ["Al", 0.418, 0.2871, 0.753], ["Al", 0.7922, 0.5251, 0.8842], ["O", 0.7328, 0.4252, 0.8206], ["Al", 0.1533, 0.0863, 0.8328], ["O", 0.3895, 0.4271, 0.9003], ["Al", 0.7216, 0.5272, 0.7261], ["Al", 0.0096, 0.644, 0.9421], ["Al", 0.4607, 0.152, 0.9453], ["Al", 0.4686, 0.6518, 0.6716], ["O", 0.6189, 0.3104, 0.9601], ["O", 0.3169, 0.1726, 0.9594], ["O", 0.774, 0.7683, 0.808], ["Al", 0.8481, 0.5213, 0.668], ["O", 0.1843, 0.6591, 0.7068], ["O", 0.6955, 0.5006, 0.6877], ["O", 0.481, 0.3363, 0.8557], ["O", 0.0029, 0.4861, 0.8547], ["O", 0.2874, 0.337, 0.7489], ["O", 0.9441, 0.5856, 0.905], ["Ta", 0.6914, 0.2129, 0.6734], ["Al", 0.306, 0.8229, 0.9431], ["Al", 0.6247, 0.1733, 0.8906], ["O", 0.8119, 0.2263, 0.7485], ["O", 0.3546, 0.8422, 0.7462], ["Al", 0.3608, 0.7014, 0.7217], ["O", 0.3284, 0.6689, 0.6523], ["O", 0.1691, 0.8182, 0.6511], ["Al", 0.2437, 0.3708, 0.713], ["O", 0.0026, 0.9612, 0.6498], ["O", 0.9645, 0.6728, 0.6928], ["O", 0.4742, 0.3441, 0.788], ["O", 0.6961, 0.0983, 0.9132], ["O", 0.1225, 0.439, 0.9066], ["Al", 0.9213, 0.3939, 0.7628], ["O", 0.0221, 0.5064, 0.9614], ["Al", 0.7292, 0.968, 0.6725], ["O", 0.3234, 0.6771, 0.9612], ["O", 0.0941, 0.7967, 0.7456], ["O", 0.2573, 0.6728, 0.8007], ["Al", 0.4024, 0.7829, 0.7781]]}, "structure_after_r2scan": {"lattice_angstrom": [[9.567, 5.524, 0.0], [-9.567, 5.524, 0.0], [0.0, 0.0, 45.984]], "sites_fractional": [["Ga", 0.9989, 0.499, 0.6108], ["Ga", 0.1672, 0.8289, 0.6094], ["Ga", 0.0014, 0.9934, 0.6096], ["Ga", 0.1603, 0.3214, 0.6114], ["Ga", 0.333, 0.6643, 0.6106], ["Ga", 0.3261, 0.1586, 0.6102], ["Ga", 0.499, 0.496, 0.615], ["Ga", 0.6633, 0.8272, 0.6109], ["Ga", 0.5026, 0.0021, 0.6083], ["Ga", 0.672, 0.3337, 0.6064], ["Ga", 0.8363, 0.6661, 0.6085], ["Ga", 0.8293, 0.1604, 0.6094], ["N", 0.1682, 0.663, 0.596], ["N", 0.332, 0.9961, 0.5956], ["N", 0.1642, 0.1613, 0.5951], ["N", 0.3309, 0.4934, 0.5989], ["N", 0.4991, 0.831, 0.5965], ["N", 0.4976, 0.3304, 0.5985], ["N", 0.663, 0.6604, 0.5975], ["N", 0.8327, 0.9933, 0.597], ["N", 0.6684, 0.1651, 0.5939], ["N", 0.8379, 0.502, 0.594], ["N", 0.0036, 0.8315, 0.5948], ["N", 0.9978, 0.3299, 0.5976], ["Ga", 0.1669, 0.6662, 0.5538], ["Ga", 0.3328, 0.9995, 0.5536], ["Ga", 0.1662, 0.166, 0.5534], ["Ga", 0.3332, 0.4987, 0.5551], ["Ga", 0.4998, 0.833, 0.5539], ["Ga", 0.4989, 0.3336, 0.5547], ["Ga", 0.6656, 0.6653, 0.5545], ["Ga", 0.8333, 0.9988, 0.5541], ["Ga", 0.6671, 0.1663, 0.5526], ["Ga", 0.8351, 0.5011, 0.5528], ["Ga", 0.0009, 0.8334, 0.5532], ["Ga", 0.9999, 0.3333, 0.5545], ["N", 0.0, 0.5, 0.5398], ["N", 0.1667, 0.8333, 0.5398], ["N", 0.0, 0.0, 0.5398], ["N", 0.1667, 0.3333, 0.5398], ["N", 0.3333, 0.6667, 0.5398], ["N", 0.3333, 0.1667, 0.5398], ["N", 0.5, 0.5, 0.5398], ["N", 0.6667, 0.8333, 0.5398], ["N", 0.5, 0.0, 0.5398], ["N", 0.6667, 0.3333, 0.5398], ["N", 0.8333, 0.6667, 0.5398], ["N", 0.8333, 0.1667, 0.5398], ["Ga", 0.0, 0.5, 0.4972], ["Ga", 0.1667, 0.8333, 0.4972], ["Ga", 0.0, 0.0, 0.4972], ["Ga", 0.1667, 0.3333, 0.4972], ["Ga", 0.3333, 0.6667, 0.4972], ["Ga", 0.3333, 0.1667, 0.4972], ["Ga", 0.5, 0.5, 0.4972], ["Ga", 0.6667, 0.8333, 0.4972], ["Ga", 0.5, 0.0, 0.4972], ["Ga", 0.6667, 0.3333, 0.4972], ["Ga", 0.8333, 0.6667, 0.4972], ["Ga", 0.8333, 0.1667, 0.4972], ["N", 0.1667, 0.6667, 0.4833], ["N", 0.3333, 1.0, 0.4833], ["N", 0.1667, 0.1667, 0.4833], ["N", 0.3333, 0.5, 0.4833], ["N", 0.5, 0.8333, 0.4833], ["N", 0.5, 0.3333, 0.4833], ["N", 0.6667, 0.6667, 0.4833], ["N", 0.8333, 1.0, 0.4833], ["N", 0.6667, 0.1667, 0.4833], ["N", 0.8333, 0.5, 0.4833], ["N", 0.0, 0.8333, 0.4833], ["N", 1.0, 0.3333, 0.4833], ["Ga", 0.1667, 0.6667, 0.4407], ["Ga", 0.3333, 1.0, 0.4407], ["Ga", 0.1667, 0.1667, 0.4407], ["Ga", 0.3333, 0.5, 0.4407], ["Ga", 0.5, 0.8333, 0.4407], ["Ga", 0.5, 0.3333, 0.4407], ["Ga", 0.6667, 0.6667, 0.4407], ["Ga", 0.8333, 1.0, 0.4407], ["Ga", 0.6667, 0.1667, 0.4407], ["Ga", 0.8333, 0.5, 0.4407], ["Ga", 0.0, 0.8333, 0.4407], ["Ga", 1.0, 0.3333, 0.4407], ["N", 0.0, 0.5, 0.4268], ["N", 0.1667, 0.8333, 0.4268], ["N", 0.0, 0.0, 0.4268], ["N", 0.1667, 0.3333, 0.4268], ["N", 0.3333, 0.6667, 0.4268], ["N", 0.3333, 0.1667, 0.4268], ["N", 0.5, 0.5, 0.4268], ["N", 0.6667, 0.8333, 0.4268], ["N", 0.5, 0.0, 0.4268], ["N", 0.6667, 0.3333, 0.4268], ["N", 0.8333, 0.6667, 0.4268], ["N", 0.8333, 0.1667, 0.4268], ["Ga", 0.0, 0.5, 0.3842], ["Ga", 0.1667, 0.8333, 0.3842], ["Ga", 0.0, 0.0, 0.3842], ["Ga", 0.1667, 0.3333, 0.3842], ["Ga", 0.3333, 0.6667, 0.3842], ["Ga", 0.3333, 0.1667, 0.3842], ["Ga", 0.5, 0.5, 0.3842], ["Ga", 0.6667, 0.8333, 0.3842], ["Ga", 0.5, 0.0, 0.3842], ["Ga", 0.6667, 0.3333, 0.3842], ["Ga", 0.8333, 0.6667, 0.3842], ["Ga", 0.8333, 0.1667, 0.3842], ["N", 0.1667, 0.6667, 0.3703], ["N", 0.3333, 1.0, 0.3703], ["N", 0.1667, 0.1667, 0.3703], ["N", 0.3333, 0.5, 0.3703], ["N", 0.5, 0.8333, 0.3703], ["N", 0.5, 0.3333, 0.3703], ["N", 0.6667, 0.6667, 0.3703], ["N", 0.8333, 1.0, 0.3703], ["N", 0.6667, 0.1667, 0.3703], ["N", 0.8333, 0.5, 0.3703], ["N", 0.0, 0.8333, 0.3703], ["N", 1.0, 0.3333, 0.3703], ["H", 0.3333, 1.0, 0.3481], ["H", 0.1667, 0.1667, 0.3481], ["H", 0.3333, 0.5, 0.3481], ["H", 0.5, 0.8333, 0.3481], ["H", 0.6667, 0.6667, 0.3481], ["H", 0.6667, 0.1667, 0.3481], ["H", 0.8333, 0.5, 0.3481], ["H", 0.0, 0.8333, 0.3481], ["H", 1.0, 0.3333, 0.3481], ["Ga", 0.0008, 0.5012, 0.0012], ["Ga", 0.1637, 0.8342, 0.9998], ["Ga", 0.9987, 0.0071, 0.999], ["Ga", 0.1701, 0.3443, 0.0016], ["Ga", 0.3356, 0.6714, 0.0008], ["Ga", 0.331, 0.1708, 0.0018], ["Ga", 0.504, 0.5051, 0.9993], ["Ga", 0.6702, 0.8402, 0.9985], ["Ga", 0.4953, 0.001, 0.0003], ["Ga", 0.6621, 0.3306, 0.0009], ["Ga", 0.8348, 0.6664, 0.9987], ["Ga", 0.8379, 0.1716, 0.0004], ["N", 0.1671, 0.67, 0.0149], ["N", 0.3284, 0.0018, 0.0145], ["N", 0.1664, 0.1733, 0.0141], ["N", 0.3395, 0.5073, 0.0143], ["N", 0.5029, 0.8384, 0.0133], ["N", 0.4986, 0.3351, 0.0149], ["N", 0.6728, 0.6749, 0.0131], ["N", 0.8338, 0.0037, 0.0144], ["N", 0.6659, 0.166, 0.0133], ["N", 0.8311, 0.4983, 0.0138], ["N", 0.9979, 0.8371, 0.0123], ["N", 0.0018, 0.3373, 0.015], ["Ga", 0.1669, 0.6673, 0.0567], ["Ga", 0.3323, 0.9999, 0.0567], ["Ga", 0.1663, 0.1673, 0.0566], ["Ga", 0.3348, 0.5012, 0.0566], ["Ga", 0.501, 0.834, 0.0561], ["Ga", 0.4998, 0.3339, 0.0568], ["Ga", 0.668, 0.6684, 0.0557], ["Ga", 0.8332, 0.0, 0.0563], ["Ga", 0.6667, 0.1665, 0.0562], ["Ga", 0.833, 0.4999, 0.0564], ["Ga", 0.9994, 0.8338, 0.0557], ["Ga", 0.0001, 0.3337, 0.057], ["N", 0.0, 0.5, 0.0704], ["N", 0.1667, 0.8333, 0.0704], ["N", 0.0, 0.0, 0.0704], ["N", 0.1667, 0.3333, 0.0704], ["N", 0.3333, 0.6667, 0.0704], ["N", 0.3333, 0.1667, 0.0704], ["N", 0.5, 0.5, 0.0704], ["N", 0.6667, 0.8333, 0.0704], ["N", 0.5, 0.0, 0.0704], ["N", 0.6667, 0.3333, 0.0704], ["N", 0.8333, 0.6667, 0.0704], ["N", 0.8333, 0.1667, 0.0704], ["Ga", 0.0, 0.5, 0.113], ["Ga", 0.1667, 0.8333, 0.113], ["Ga", 0.0, 0.0, 0.113], ["Ga", 0.1667, 0.3333, 0.113], ["Ga", 0.3333, 0.6667, 0.113], ["Ga", 0.3333, 0.1667, 0.113], ["Ga", 0.5, 0.5, 0.113], ["Ga", 0.6667, 0.8333, 0.113], ["Ga", 0.5, 0.0, 0.113], ["Ga", 0.6667, 0.3333, 0.113], ["Ga", 0.8333, 0.6667, 0.113], ["Ga", 0.8333, 0.1667, 0.113], ["N", 0.1667, 0.6667, 0.1269], ["N", 0.3333, 1.0, 0.1269], ["N", 0.1667, 0.1667, 0.1269], ["N", 0.3333, 0.5, 0.1269], ["N", 0.5, 0.8333, 0.1269], ["N", 0.5, 0.3333, 0.1269], ["N", 0.6667, 0.6667, 0.1269], ["N", 0.8333, 1.0, 0.1269], ["N", 0.6667, 0.1667, 0.1269], ["N", 0.8333, 0.5, 0.1269], ["N", 0.0, 0.8333, 0.1269], ["N", 1.0, 0.3333, 0.1269], ["Ga", 0.1667, 0.6667, 0.1694], ["Ga", 0.3333, 1.0, 0.1694], ["Ga", 0.1667, 0.1667, 0.1694], ["Ga", 0.3333, 0.5, 0.1694], ["Ga", 0.5, 0.8333, 0.1694], ["Ga", 0.5, 0.3333, 0.1694], ["Ga", 0.6667, 0.6667, 0.1694], ["Ga", 0.8333, 1.0, 0.1694], ["Ga", 0.6667, 0.1667, 0.1694], ["Ga", 0.8333, 0.5, 0.1694], ["Ga", 0.0, 0.8333, 0.1694], ["Ga", 1.0, 0.3333, 0.1694], ["N", 0.0, 0.5, 0.1834], ["N", 0.1667, 0.8333, 0.1834], ["N", 0.0, 0.0, 0.1834], ["N", 0.1667, 0.3333, 0.1834], ["N", 0.3333, 0.6667, 0.1834], ["N", 0.3333, 0.1667, 0.1834], ["N", 0.5, 0.5, 0.1834], ["N", 0.6667, 0.8333, 0.1834], ["N", 0.5, 0.0, 0.1834], ["N", 0.6667, 0.3333, 0.1834], ["N", 0.8333, 0.6667, 0.1834], ["N", 0.8333, 0.1667, 0.1834], ["Ga", 0.0, 0.5, 0.2259], ["Ga", 0.1667, 0.8333, 0.2259], ["Ga", 0.0, 0.0, 0.2259], ["Ga", 0.1667, 0.3333, 0.2259], ["Ga", 0.3333, 0.6667, 0.2259], ["Ga", 0.3333, 0.1667, 0.2259], ["Ga", 0.5, 0.5, 0.2259], ["Ga", 0.6667, 0.8333, 0.2259], ["Ga", 0.5, 0.0, 0.2259], ["Ga", 0.6667, 0.3333, 0.2259], ["Ga", 0.8333, 0.6667, 0.2259], ["Ga", 0.8333, 0.1667, 0.2259], ["N", 0.1667, 0.6667, 0.2398], ["N", 0.3333, 1.0, 0.2398], ["N", 0.1667, 0.1667, 0.2398], ["N", 0.3333, 0.5, 0.2398], ["N", 0.5, 0.8333, 0.2398], ["N", 0.5, 0.3333, 0.2398], ["N", 0.6667, 0.6667, 0.2398], ["N", 0.8333, 1.0, 0.2398], ["N", 0.6667, 0.1667, 0.2398], ["N", 0.8333, 0.5, 0.2398], ["N", 0.0, 0.8333, 0.2398], ["N", 1.0, 0.3333, 0.2398], ["H", 0.3333, 1.0, 0.262], ["H", 0.1667, 0.1667, 0.262], ["H", 0.3333, 0.5, 0.262], ["H", 0.5, 0.8333, 0.262], ["H", 0.6667, 0.6667, 0.262], ["H", 0.6667, 0.1667, 0.262], ["H", 0.8333, 0.5, 0.262], ["H", 0.0, 0.8333, 0.262], ["H", 1.0, 0.3333, 0.262], ["Al", 0.0315, 0.6432, 0.7246], ["Ta", 0.5109, 0.2505, 0.8215], ["O", 0.1799, 0.6656, 0.9214], ["O", 0.1548, 0.207, 0.8595], ["O", 0.8357, 0.3621, 0.6913], ["O", 0.7884, 0.6466, 0.8628], ["O", 0.8955, 0.9924, 0.9043], ["O", 0.3359, 0.538, 0.7019], ["O", 0.1888, 0.3658, 0.9608], ["O", 0.8736, 0.6737, 0.6469], ["O", 0.1651, 0.9754, 0.8934], ["Al", 0.8334, 0.355, 0.8362], ["O", 0.9487, 0.4309, 0.8019], ["Ta", 0.2246, 0.3734, 0.883], ["O", 0.9728, 0.113, 0.7615], ["O", 0.5438, 0.5172, 0.9615], ["Ta", 0.2938, 0.9393, 0.8755], ["O", 0.3537, 0.9374, 0.6949], ["O", 0.8885, 0.0112, 0.6915], ["O", 0.3702, 0.921, 0.9102], ["O", 0.5223, 0.0367, 0.8647], ["O", 0.3013, 0.0597, 0.8409], ["Al", 0.1752, 0.6649, 0.667], ["O", 0.0744, 0.2289, 0.709], ["O", 0.8616, 0.1846, 0.9609], ["Al", 0.0186, 0.818, 0.668], ["O", 0.1482, 0.3627, 0.8113], ["Al", 0.6709, 0.4908, 0.9472], ["Ta", 0.8523, 0.0955, 0.7292], ["O", 0.0, 0.9588, 0.8506], ["Ta", 0.136, 0.5169, 0.8214], ["Ta", 0.1139, 0.1241, 0.6775], ["Al", 0.5003, 0.3563, 0.893], ["O", 0.3357, 0.1029, 0.7474], ["O", 0.7355, 0.359, 0.6438], ["Al", 0.5109, 0.3745, 0.6885], ["O", 0.2853, 0.1185, 0.6495], ["O", 0.2448, 0.5157, 0.856], ["Al", 0.0971, 0.5899, 0.8868], ["Ta", 0.8079, 0.0352, 0.9353], ["O", 0.1297, 0.965, 0.6966], ["O", 0.4462, 0.999, 0.9612], ["O", 0.7913, 0.1758, 0.8326], ["O", 0.1678, 0.1465, 0.7985], ["O", 0.8458, 0.6204, 0.9585], ["O", 0.5377, 0.7683, 0.7025], ["Al", 0.0594, 0.0536, 0.8879], ["O", 0.4964, 0.2017, 0.9085], ["O", 0.5142, 0.0499, 0.6466], ["O", 0.6936, 0.0671, 0.6985], ["O", 0.1524, 0.2065, 0.9116], ["Ta", 0.6217, 0.0078, 0.8317], ["O", 0.5305, 0.0976, 0.8104], ["Al", 0.6215, 0.7504, 0.7364], ["O", 0.0862, 0.4042, 0.7579], ["Ta", 0.1313, 0.2668, 0.7752], ["Ta", 0.2633, 0.9334, 0.7294], ["O", 0.019, 0.5295, 0.6508], ["O", 0.8799, 0.5101, 0.7429], ["O", 0.5459, 0.3836, 0.7295], ["Ta", 0.807, 0.8107, 0.8449], ["O", 0.7836, 0.1205, 0.6484], ["O", 0.6875, 0.8909, 0.8507], ["O", 0.4527, 0.6775, 0.7543], ["Al", 0.1753, 0.5156, 0.9435], ["O", 0.1495, 0.8054, 0.9596], ["O", 0.1198, 0.2471, 0.6489], ["O", 0.5229, 0.2178, 0.6834], ["O", 0.4902, 0.5059, 0.6564], ["O", 0.7457, 0.3367, 0.8745], ["O", 0.7164, 0.6694, 0.7361], ["O", 0.5457, 0.8777, 0.8016], ["O", 0.6589, 0.4785, 0.9094], ["O", 0.723, 0.929, 0.7442], ["O", 0.6942, 0.8827, 0.9586], ["O", 0.3155, 0.2784, 0.6932], ["Al", 0.3842, 0.0565, 0.6674], ["O", 0.1944, 0.7525, 0.8653], ["Al", 0.1723, 0.2008, 0.9487], ["O", 0.6333, 0.8124, 0.6512], ["O", 0.0129, 0.0554, 0.9602], ["Al", 0.4172, 0.2818, 0.7538], ["Al", 0.7936, 0.5182, 0.884], ["O", 0.6998, 0.3741, 0.8203], ["Al", 0.1595, 0.0875, 0.833], ["O", 0.3959, 0.4331, 0.8989], ["Al", 0.7241, 0.5249, 0.7268], ["Al", 0.0116, 0.6439, 0.9416], ["Al", 0.4659, 0.159, 0.9463], ["Al", 0.4702, 0.6495, 0.6713], ["O", 0.6229, 0.3134, 0.9604], ["O", 0.3201, 0.1771, 0.9597], ["O", 0.7968, 0.7795, 0.8082], ["Al", 0.8497, 0.5187, 0.668], ["O", 0.1883, 0.6576, 0.7069], ["O", 0.6976, 0.4971, 0.6885], ["O", 0.482, 0.3244, 0.8566], ["O", 0.9994, 0.488, 0.8541], ["O", 0.2893, 0.3352, 0.7495], ["O", 0.9465, 0.5863, 0.9048], ["Ta", 0.6947, 0.2114, 0.6736], ["Al", 0.3085, 0.8209, 0.9422], ["Al", 0.6302, 0.1696, 0.8912], ["O", 0.8137, 0.2258, 0.7471], ["O", 0.3612, 0.8385, 0.7467], ["Al", 0.3637, 0.6962, 0.7217], ["O", 0.3294, 0.6666, 0.6521], ["O", 0.1704, 0.8152, 0.6506], ["Al", 0.2476, 0.3679, 0.7134], ["O", 0.0066, 0.9601, 0.6495], ["O", 0.9696, 0.6699, 0.6924], ["O", 0.4589, 0.3155, 0.7901], ["O", 0.7016, 0.0917, 0.9128], ["O", 0.1231, 0.4369, 0.9065], ["Al", 0.9191, 0.3904, 0.7627], ["O", 0.0239, 0.5072, 0.9613], ["Al", 0.7321, 0.9669, 0.6721], ["O", 0.3247, 0.6769, 0.9608], ["O", 0.0977, 0.7936, 0.7453], ["O", 0.2594, 0.6701, 0.8001], ["Al", 0.4102, 0.7762, 0.7784]]}, "definitions": "The barrier for holes is the channel's valence edge less the insulator's, and that for electrons is the insulator's conduction edge less the channel's. By our own rule, the glass's valence edge passes over one filled level for every 20 anions, which in oxides usually puts it 0.2 to 0.7 eV under the highest, and with nitrogen can put it further. Its conduction edge passes over up to as many empty levels that are spread over fewer than ten atoms.", "run_times": ["r²SCAN and HSE06 on the channel's crystal (4 atoms): 11 s on 16 vCPUs (Intel Xeon).", "melt, quench and vibrations of the glass with PET-MAD, 6 runs (112 atoms): 2,034 to 2,178 s each on 4 vCPUs (AMD EPYC).", "r²SCAN relaxation of the glass in the DFT code, 6 runs (112 atoms): 104 to 454 s each on 16 vCPUs (AMD EPYC, Intel Xeon).", "levels of the glass in the DFT code, once with HSE06 and twice with dielectric-dependent PBE0, 6 runs (112 atoms): 170 to 621 s each on 16 vCPUs (AMD EPYC, Intel Xeon).", "melt and quench of the insulator on the channel with PET-MAD, 10 runs (289 atoms): 720 to 1,688 s each on 16 vCPUs (AMD EPYC, Intel Xeon).", "r²SCAN relaxation of the stack in the DFT code, 10 runs (379 atoms): 298 to 665 s each on 16 vCPUs (AMD EPYC, Intel Xeon)."]}